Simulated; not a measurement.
{"formula": "HfAuZn2", "space_group": "Cmcm", "property": "electric field gradients and quadrupole couplings", "method": {"name": "r²SCAN", "program": "dft", "known_error": "These runs use's own PAW data, which differ from the ground state's."}, "notes": ["The gradients are for atoms at rest. Vzz is the tensor's principal value of largest size. A coupling is the size of eQVzz/h, for the isotope's tabulated quadrupole moment Q (Stone, IAEA, INDC(NDS)-0833, 2021). A site's number counts its element's sites in the structure's order.", "Spin–orbit coupling is left out, which can move the gradients at and beside Hf and Au. In our tests it moved some heavy elements' by next to nothing, and Bi's in Bi₂Se₃ by over half."], "caution": "Some of these results are doubtful; see the notes after them.", "structure": {"cell": {"a": 3.11, "b": 19.979, "c": 4.334}, "sites": [["Hf", "4c", 0, 0.0947, 0.25], ["Au", "4c", 0, 0.3425, 0.25], ["Zn", "4c", 0, 0.4716, 0.25], ["Zn", "4c", 0, 0.7313, 0.25]], "relaxed_in": "r²SCAN", "starting_structure": "a calculated one from the Alexandria database"}, "values": {"sites": {"Hf": {"Vzz_1e21_V_per_m2": -24.3, "asymmetry": 0.39, "isotope": "177Hf", "quadrupole_coupling_size_MHz": 1977, "highest_NQR_line_MHz": 417}, "Au": {"Vzz_1e21_V_per_m2": 25.0, "asymmetry": 0.23, "Vzz_axis": "along a", "isotope": "197Au", "quadrupole_coupling_size_MHz": 331, "highest_NQR_line_MHz": 167}, "Zn1": {"Vzz_1e21_V_per_m2": 5.64, "asymmetry": 0.25, "isotope": "67Zn", "quadrupole_coupling_size_MHz": 16.6, "highest_NQR_line_MHz": 4.93}, "Zn2": {"Vzz_1e21_V_per_m2": 5.42, "asymmetry": 0.24, "isotope": "67Zn", "quadrupole_coupling_size_MHz": 16.0, "highest_NQR_line_MHz": 4.74}}}, "ground_state": {"method": "r²SCAN", "program": "dft", "energy_above_hull_meV_per_atom": 35, "magnetic_order": "none"}, "notes_on_the_results": {"notes": ["By Löwdin's projections in the DFT code, Au's d orbitals hold 9.63 electrons, and dxy + dx²−y² − (dxz + dyz)/2 − dz² is −0.04, with z along the axis of Vzz. These counts move charge from anions to cations, so they compare only between sites with like neighbours, and to about 0.03 electron. A positive imbalance makes Vzz more positive, but uneven p orbitals, which aren't counted, often outweigh it.", "The gradient at Au is less sure than the known error says. Those of linear gold(I) were 11 to 38% too small, and those of square-planar gold(III) up to 1.9 mm/s off, most of all where the measured one is near zero.", "At Hf, Zn1 and Zn2, a coarser mesh of k-points may change the gradient by up to a quarter, or by 0.04 × 10²¹ V/m² where it is small."]}, "run_times": {"this_property": ["r²SCAN single point with electric field gradients (8 atoms, 3,600 k-points): 33 s on 16 vCPUs (Intel Xeon).", "r²SCAN single point with electric field gradients on a coarser k-mesh as a check (8 atoms, 1,440 k-points): 98 s on 4 vCPUs (Intel Xeon).", "r²SCAN single point (8 atoms, 720 k-points): 45 s on 4 vCPUs (Intel Xeon).", "Together these used 18 vCPU-minutes."]}}